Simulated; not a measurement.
{"property": "how strain changes a point defect's energies", "host": "WC-type TaN", "formula": "TaN", "defect": "C on a site of N", "symbol": "C_N", "method": "Plane-wave PAW DFT, in a supercell of 96 sites with 5×5×4 k-points, Methfessel–Paxton smearing of 0.2 eV and the defect's own symmetry, at 0 K and without vibrations, dispersion or spin–orbit coupling. It started on that site and was rattled and relaxed, and no other site was searched. PBEsol relaxed the atoms to 0.005 eV/Å without strain, and to 0.01 at each strain of the series. r²SCAN and RPBE each moved the atoms again, without strain. Each method has its own lattice and elastic constants, and its cutoff's middle is 510 eV in PBEsol, 570 eV in r²SCAN and 510 eV in RPBE. Each relaxed cell was searched for lower electronic states of that symmetry. A strained one starts from the unstrained structure and magnetic order, so another form may come lower under strain. Dipoles come from the stress less the perfect supercell's, averaged over the defect's own symmetry.", "known_error": "On about 4×4×4 k-points the main method (PBEsol, or RPBE in Fe, Co and Ni) missed 63 measured volumes of solutes and vacancies in elemental metals by just over 25% of their mean size on average, with every clear sign right, which narrowly fails a mark that was set beforehand. It was worst in iron and for both vacancies that were checked, whose contractions came out about twice the measured ones. No compound was checked. The series' departures from straight lines depend on the k-mesh, and are unsure.", "definitions": "Strain and stress are positive in tension. The conventional cell's a lies along x and its b in the plane of x and y, and tensors are listed as xx, yy, zz, yz, xz and xy. The elastic dipole is minus the formation energy's slope in the strain, with the atoms' chemical potentials fixed. The relaxation volume is that energy's slope in the pressure, where 1 Å³ is 6.24 meV/GPa. It's the crystal's change of volume at a fixed number of sites. An atom's listed neighbours are only its nearest, and may leave out bonds that are over about a tenth longer. Under biaxial strain the crystal is a film on the named plane with a free face, and under uniaxial stress a bar along the named direction with free sides, both by linear elasticity.", "notes": ["In this host the slopes under biaxial strain or uniaxial stress may depend on the k-mesh. In three of eight repeats on a finer k-mesh in non-cubic metals, a single defect's slope under biaxial strain or uniaxial stress moved by 12 to 17%, while its volume held.", "In r²SCAN the program doubted the state or energy of the defect (carriers_across_gap).", "At some strains the program doubted the state or energy of the defect (carriers_across_gap)."], "host_crystal": {"space_group": "P-6m2", "a_b_c_Å": {"PBEsol": [2.924, 2.924, 2.871], "r²SCAN": [2.936, 2.936, 2.885], "RPBE": [2.964, 2.964, 2.913]}, "volume_per_atom_Å3": {"PBEsol": 10.63, "r²SCAN": 10.77, "RPBE": 11.08}, "bulk_modulus_GPa": {"PBEsol": 359, "r²SCAN": 356, "RPBE": 319}, "elastic_constants_in_PBEsol_GPa": {"C11": 666, "C12": 216, "C13": 156, "C33": 852, "C44": 254, "C66": 225}}, "structure_in_PBEsol": {"point_group_within_0.04_Å": "-6m2", "in_words": "One C has 6 Ta at 2.21 Å, and lies on a site of N, which in the perfect crystal has 6 neighbours at a mean 2.22 Å.", "nearest_atoms_Å": ["C 0.00 0.00 0.00", "Ta 1.46 0.84 1.43", "Ta 0.00 -1.69 1.43", "Ta -1.46 0.84 -1.43", "Ta -1.46 0.84 1.43", "Ta 1.46 0.84 -1.43", "Ta 0.00 -1.69 -1.43"]}, "Bader_charges_and_volumes_in_PBEsol": "C -1.64 e and 10.1 Å³; the perfect host's N -1.57 e and 9.6 Å³; the perfect host's Ta +1.57 e and 11.6 Å³", "elastic_dipole_eV": {"PBEsol": [3.6, 3.6, 2.0, 0.0, 0.0, 0.0], "r²SCAN": [4.3, 4.3, 1.8, 0.0, 0.0, 0.0], "RPBE": [3.5, 3.5, 2.0, 0.0, 0.0, 0.0]}, "relaxation_volume_Å3": {"PBEsol": 1.4, "r²SCAN": 1.6, "RPBE": 1.5}, "slopes_of_the_formation_energy": {"meV_per_%_of_biaxial_strain": {"(0 0 1)": {"PBEsol": -64, "r²SCAN": -80, "RPBE": -63}}, "meV_per_%_of_strain_under_uniaxial_stress": {"[1 0 0]": {"PBEsol": -23, "r²SCAN": -28, "RPBE": -22}}}, "agreement_of_the_methods": "Each of the defect's volumes and slopes has 3 methods. Of the 3 that aren't close to zero, they agree on every sign, and their range is a median 22% of the largest size.", "series_in_PBEsol": {"hydrostatic_pressure": {"volume_change_%": [-1.5, 0.0, 1.5], "pressure_GPa": [5.57, 0.0, -5.19], "defect": {"change_in_formation_energy_meV": [46, 0, -47], "mean_distance_from_C_to_its_6_nearest_Ta_Å": [2.202, 2.213, 2.223]}}, "biaxial_strain_on_(0 0 1)": {"strain_%": [-2.0, -1.0, 0.0, 1.0, 2.0], "stress_GPa": [-17.87, -8.59, 0.0, 7.93, 15.24], "volume_change_per_unit_strain": 1.63, "defect": {"change_in_formation_energy_meV": [130, 64, 0, -64, -129], "mean_distance_from_C_to_its_6_nearest_Ta_Å": [2.195, 2.204, 2.213, 2.222, 2.231]}}, "uniaxial_stress_along_[1 0 0]": {"strain_%": [-1.0, 0.0, 1.0], "stress_GPa": [-6.01, 0.0, 5.63], "volume_change_per_unit_strain": 0.58, "defect": {"change_in_formation_energy_meV": [26, 0, -20], "mean_distance_from_C_to_its_6_nearest_Ta_Å": [2.21, 2.213, 2.216]}}}, "run_times": ["PBEsol relaxation, in the DFT code (96 atoms): 49 s on 32 vCPUs (AMD EPYC).", "PBEsol relaxation and search for lower states of the perfect supercell, in the DFT code (96 atoms): 102 s on 32 vCPUs (AMD EPYC).", "PBEsol relaxation and search for lower states, in the DFT code (96 atoms): 218 s on 32 vCPUs (AMD EPYC).", "PBEsol relaxations and searches for lower states under strain of the perfect supercell, in the DFT code, 3 runs (96 atoms): 244 to 500 s each on 32 vCPUs (AMD EPYC).", "PBEsol relaxations and searches for lower states under strain, in the DFT code, 3 runs (96 atoms): 638 to 1,546 s each on 32 vCPUs (Intel Xeon).", "r²SCAN relaxation and search for lower states of the perfect supercell, in the DFT code (96 atoms): 177 s on 32 vCPUs (AMD EPYC).", "r²SCAN relaxation and search for lower states, in the DFT code (96 atoms): 373 s on 32 vCPUs (AMD EPYC).", "RPBE relaxation and search for lower states of the perfect supercell, in the DFT code (96 atoms): 99 s on 32 vCPUs (AMD EPYC).", "RPBE relaxation and search for lower states, in the DFT code (96 atoms): 430 s on 32 vCPUs (Intel Xeon)."]}